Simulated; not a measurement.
{"title": "The residual resistivity of CoSi (B20) with P on sites of Si, 3.1 for each 100 of all its sites, which is 6% of its Si sites: a null result", "composition, at.%": {"Co": 50.0, "Si": 46.9, "P": 3.1}, "the perfect crystal": "CoSi (B20), P2_13 (198)", "series": ["The residual resistivity of CoSi (B20) with P on sites of Si", "The residual resistivity of CoSi (B20) with defects, about 3 for each 100 of all the crystal's sites", "The residual resistivity of silicides with P on sites of Si, about 3 for each 100 of all the crystal's sites"], "method": "The Kubo–Greenwood formula, summed by our own script on the levels and velocities of plane-wave PAW DFT in VASP 6.6.1, in r²SCAN, PBEsol and LDA, all on structures that PBEsol relaxed at 400 eV on 2×2×2 k-points. Each method has one self-consistent run on each cell, on 8 other inequivalent k-points, at 400 eV, with a Gaussian smearing of 0.1 eV and the PBE PAW datasets Si, P and Co. These cells have no spin, since PBEsol, begun with parallel moments, had kept none over 0.15 μB by the end of its relaxation, though its iterations can lose weak ones. A periodic cell conducts perfectly by itself, so each one's conductivity, as a mean over directions, was summed with an added scattering rate η of 0.1 to 0.5 eV (a Lorentzian's half width), and fitted to 1/(ρ + aη) + cη. The result is the cells' mean ρ, and the extrapolation is our own. The atoms are at rest, so it leaves out phonons, as well as grain boundaries, surfaces, spin–orbit coupling and localisation beyond the cell.", "structures found by": "Three supercells of different shapes each had 96 Co and 96 Si sites. In each, 6 random Si atoms were replaced by P. Each cell was shaken and relaxed on the learned potential PET-MAD, and PBEsol then relaxed its atoms and its cell. The disorder is frozen in, and wasn't annealed. We didn't calculate whether the crystal would hold so much, or would hold it in this form, so a real film may instead have other defects, clusters or a second phase.", "our tests": "We compared about 680 of our results with about 3 defects for each 100 sites, in PBEsol, with the dilute limit by another method and program, which they needn't match exactly. In hosts with ample carriers, about 530 defects with no spin gave a median of 0.99 times that limit, with four fifths between 0.78 and 1.22 times, and all between 0.3 and 2.5. Another 70 weak scatterers, whose limit is under 5 µΩ·cm, gave 0.8 to 2.3 times, and 34 that were run with spin 0.2 to 1.9. In semimetals and other hosts with few carriers, 46 gave 0.1 to 3.3 times. That leaves out the cases that we call unresolved and ten whose guests lay in another place, and no larger amount was compared. The functionals share these errors, so their spread is no bound on them.", "lab check": "This method narrowly passed its lab check on crystals. r²SCAN (or PBEsol, for three with moments) was off by a factor of 1.32 on average, where our limit for passing is 1.35, against the measured residual resistivities of 21 crystals with 2 to 26% of vacancies or solutes. It gave 0.6 to 1.3 times the measured value, but 3.5 times for one nitride whose perfect crystal is unstable. It put in the right order all ten pairs that differ only in amount, and whose measured values differ by over 20%. None had interstitials or exchanged atoms, and none was of NiAl, TiN, Ru, Mo, Rh or Ir.", "results": {"r²SCAN": {"the residual resistivity, in µΩ·cm": null, "what the fit gave, which isn't to be taken as the resistivity, µΩ·cm": 41.2, "the same for the perfect crystal, which should give zero, µΩ·cm": 372.5, "states at the Fermi level, per eV and atom": 0.16, "the perfect crystal's states there": 0.15}, "PBEsol": {"the residual resistivity, in µΩ·cm": null, "what the fit gave, which isn't to be taken as the resistivity, µΩ·cm": 47.6, "the same for the perfect crystal, which should give zero, µΩ·cm": 312.2, "states at the Fermi level, per eV and atom": 0.17, "the perfect crystal's states there": 0.16}, "LDA": {"the residual resistivity, in µΩ·cm": null, "what the fit gave, which isn't to be taken as the resistivity, µΩ·cm": 47.1, "the same for the perfect crystal, which should give zero, µΩ·cm": 290.7, "states at the Fermi level, per eV and atom": 0.17, "the perfect crystal's states there": 0.17}}, "each element's rough share of the states at the Fermi level within the atoms' spheres, in r²SCAN, %": {"Co": 94, "Si": 5, "P": 1}, "the relaxed cells, in PBEsol": {"density, g/cm³": 6.89, "the perfect crystal's density, g/cm³": 6.85, "swelling over the perfect crystal with as many sites, % by volume (unsure by 0.5 points or more)": -0.3, "the largest principal strain of any cell against the perfect crystal, at equal volumes, % (unsure by up to 2 points)": 0.2, "rms move of the atoms from their sites, Å": 0.03, "shortest and typical distance from an atom of the first element to the nearest of the second, Å": {"P–P": [2.78, 3.66], "P–Si": [2.7, 2.73], "P–Co": [2.24, 2.25], "Si–Si": [2.67, 2.69], "Si–Co": [2.28, 2.3], "Co–Co": [2.6, 2.69]}}, "the first cell": {"vectors, Å": [[-0.008, -8.759, -8.759], [0.007, -8.768, 8.767], [-13.144, -0.001, -0.012]], "atoms, Å": [["Si", -5.07, -9.45, 3.69], ["Si", -5.89, -12.46, 1.49], ["Si", -8.07, -11.64, 2.87], ["Si", -7.26, -10.26, 0.68], ["Si", -5.06, -5.07, -0.69], ["Si", -5.89, -8.07, -2.88], ["Si", -8.07, -7.25, -1.51], ["Si", -7.25, -5.88, -3.71], ["Si", -5.07, -5.06, 3.69], ["Si", -5.89, -8.07, 1.5], ["Si", -8.08, -7.26, 2.87], ["Si", -7.26, -5.88, 0.68], ["Si", -5.1, -13.83, -0.7], ["Si", -5.89, -8.06, 5.85], ["Si", -8.07, -7.27, 7.26], ["Si", -7.26, -5.88, 5.05], ["Si", -5.88, -3.7, -2.89], ["Si", -8.07, -2.88, -1.51], ["Si", -7.25, -10.27, 5.06], ["Si", -5.06, -9.46, -5.04], ["Si", -5.88, -3.68, 1.5], ["Si", -8.09, -11.63, -5.88], ["Si", -7.29, -1.54, 0.68], ["Si", -5.08, -9.45, -0.68], ["Si", -5.9, -12.45, -2.88], ["Si", -8.09, -11.63, -1.51], ["Si", -7.27, -10.26, -3.7], ["Si", -5.08, -13.83, 3.67], ["Si", -8.11, -7.23, -5.88], ["Si", -7.28, -14.63, 0.66], ["Si", -0.68, -9.45, 3.7], ["Si", -3.71, -11.64, 2.89], ["Si", -2.89, -10.25, 0.69], ["Si", -0.68, -5.07, -0.69], ["Si", -1.49, -8.11, -2.85], ["Si", -3.7, -7.28, -1.48], ["Si", -0.68, -5.07, 3.7], ["Si", -1.5, -8.08, 1.51], ["Si", -3.69, -7.26, 2.88], ["Si", -2.87, -5.89, 0.69], ["Si", -0.66, -13.85, -0.71], ["Si", -1.51, -8.08, 5.89], ["Si", -3.7, -7.26, 7.22], ["Si", -2.87, -5.88, 5.07], ["Si", -0.69, -9.45, 8.08], ["Si", -1.48, -3.67, -2.88], ["Si", -3.67, -2.92, -1.52], ["Si", -2.86, -10.28, 5.06], ["Si", -0.72, -9.44, -5.07], ["Si", -1.5, -3.7, 1.5], ["Si", -3.7, -2.87, 2.86], ["Si", -2.86, -1.52, 0.69], ["Si", -0.68, -9.46, -0.67], ["Si", -1.51, -12.47, -2.87], ["Si", -3.7, -11.65, -1.49], ["Si", -2.88, -10.27, -3.69], ["Si", -0.65, -5.06, -5.06], ["Si", -1.51, -8.09, -7.24], ["Si", -3.7, -7.28, -5.87], ["Si", -9.44, -9.45, 3.69], ["Si", -10.27, -12.46, 1.51], ["Si", -12.42, -11.63, 2.9], ["Si", -11.63, -10.27, 0.69], ["Si", -9.45, -5.06, -0.69], ["Si", -10.25, -8.05, -2.87], ["Si", -12.46, -7.26, -1.51], ["Si", -11.64, -5.89, -3.69], ["Si", -9.45, -5.06, 3.69], ["Si", -10.27, -8.07, 1.5], ["Si", -12.46, -7.26, 2.87], ["Si", -11.64, -5.89, 0.68], ["Si", -9.46, -13.83, -0.68], ["Si", -10.26, -8.08, 5.88], ["Si", -12.46, -7.27, 7.25], ["Si", -11.64, -5.88, 5.06], ["Si", -9.44, -0.68, -0.68], ["Si", -10.26, -3.69, -2.87], ["Si", -12.45, -2.87, -1.51], ["Si", -11.63, -10.26, 5.07], ["Si", -9.43, -9.43, -5.08], ["Si", -10.27, -3.69, 1.5], ["Si", -12.47, -2.89, 2.85], ["Si", -11.64, -1.5, 0.68], ["Si", -9.45, -9.45, -0.69], ["Si", -10.26, -12.48, -2.87], ["Si", -12.46, -11.66, -1.48], ["Si", -9.45, -13.83, 3.7], ["Si", -10.28, -8.08, -7.25], ["Si", -12.48, -7.25, -5.89], ["Si", -11.65, -14.66, 0.69], ["P", -5.05, -9.49, 8.03], ["P", -5.9, -8.05, -7.25], ["P", -1.48, -12.43, 1.52], ["P", -2.88, -5.89, -3.68], ["P", -2.91, -14.67, 0.69], ["P", -11.65, -10.26, -3.69], ["Co", -8.13, -12.49, 0.63], ["Co", -7.21, -9.4, 2.83], ["Co", -5.02, -10.32, 1.54], ["Co", -5.92, -11.6, 3.74], ["Co", -8.11, -8.11, -3.75], ["Co", -7.19, -5.02, -1.56], ["Co", -4.98, -5.94, -2.86], ["Co", -5.93, -7.21, -0.65], ["Co", -8.12, -8.12, 0.63], ["Co", -7.21, -5.01, 2.82], ["Co", -5.02, -5.93, 1.54], ["Co", -5.93, -7.21, 3.72], ["Co", -8.11, -8.12, 5.02], ["Co", -7.22, -13.79, -1.55], ["Co", -5.03, -5.93, 5.93], ["Co", -5.92, -16.02, -0.61], ["Co", -8.11, -12.51, 5.02], ["Co", -7.16, -9.41, 7.23], ["Co", -5.0, -10.32, 5.95], ["Co", -5.91, -2.8, -0.65], ["Co", -8.12, -3.74, 0.64], ["Co", -7.18, -9.37, -5.96], ["Co", -5.05, -10.26, -7.26], ["Co", -5.93, -11.58, -5.03], ["Co", -8.13, -12.49, -3.75], ["Co", -7.22, -9.4, -1.56], ["Co", -5.02, -10.31, -2.83], ["Co", -5.93, -11.6, -0.64], ["Co", -8.1, -8.11, -8.11], ["Co", -7.21, -13.79, 2.81], ["Co", -5.0, -14.74, 1.53], ["Co", -5.92, -7.22, -5.06], ["Co", -3.7, -12.56, 0.66], ["Co", -2.83, -9.41, 2.83], ["Co", -0.65, -10.35, 1.56], ["Co", -1.54, -11.62, 3.71], ["Co", -3.72, -8.1, -3.72], ["Co", -2.82, -5.05, -1.59], ["Co", -0.66, -5.94, -2.84], ["Co", -1.55, -7.22, -0.64], ["Co", -3.75, -8.12, 0.65], ["Co", -2.83, -5.02, 2.83], ["Co", -0.64, -5.93, 1.55], ["Co", -1.55, -7.22, 3.74], ["Co", -3.74, -8.13, 5.02], ["Co", -2.84, -13.8, -1.51], ["Co", -0.64, -5.94, 5.93], ["Co", -1.6, -15.96, -0.59], ["Co", -3.71, -3.8, -3.76], ["Co", -2.86, -9.42, 7.23], ["Co", -0.64, -10.3, 5.94], ["Co", -1.55, -2.83, -0.65], ["Co", -3.74, -3.74, 0.63], ["Co", -2.85, -9.4, -5.93], ["Co", -0.65, -10.31, -7.21], ["Co", -1.56, -11.59, -5.02], ["Co", -3.74, -12.5, -3.73], ["Co", -2.82, -9.42, -1.54], ["Co", -0.61, -10.33, -2.83], ["Co", -1.55, -11.62, -0.59], ["Co", -3.81, -16.9, 0.63], ["Co", -2.8, -13.79, 2.78], ["Co", -0.69, -14.67, 1.54], ["Co", -1.59, -7.18, -4.99], ["Co", -12.54, -12.51, 0.67], ["Co", -11.59, -9.4, 2.83], ["Co", -9.41, -10.31, 1.55], ["Co", -10.29, -11.59, 3.75], ["Co", -12.5, -8.16, -3.75], ["Co", -11.6, -5.03, -1.56], ["Co", -9.39, -5.92, -2.84], ["Co", -10.32, -7.21, -0.65], ["Co", -12.51, -8.14, 0.63], ["Co", -11.59, -5.02, 2.83], ["Co", -9.4, -5.93, 1.54], ["Co", -10.31, -7.21, 3.74], ["Co", -12.5, -8.12, 5.02], ["Co", -11.6, -13.8, -1.55], ["Co", -9.4, -5.94, 5.93], ["Co", -10.31, -15.98, -0.63], ["Co", -12.49, -3.73, -3.74], ["Co", -11.59, -9.4, 7.22], ["Co", -9.38, -10.31, 5.94], ["Co", -10.31, -2.83, -0.64], ["Co", -12.5, -3.74, 0.63], ["Co", -11.61, -9.41, -5.9], ["Co", -9.42, -10.3, -7.21], ["Co", -10.35, -11.55, -4.99], ["Co", -12.5, -12.47, -3.74], ["Co", -11.6, -9.42, -1.59], ["Co", -9.44, -10.3, -2.85], ["Co", -10.33, -11.6, -0.64], ["Co", -12.52, -8.11, -8.12], ["Co", -11.6, -13.79, 2.83], ["Co", -9.41, -14.69, 1.55], ["Co", -10.33, -7.21, -5.02]]}, "notes_on_the_results": {"doubts": ["This method couldn't resolve the resistivity, so none is given. The perfect crystal should give zero, but on average over the functionals it gives over half as much as these cells, as the fit can take low transitions between a crystal's own bands for scattering."]}, "run_times": ["relaxations with the learned potential PET-MAD, and not DFT, 4 runs (192 atoms): 27 to 36 s each on 4 vCPUs (AMD EPYC).", "PBEsol test for moments, in VASP, 4 runs (192 atoms): 993 to 1,623 s each on 32 vCPUs (AMD EPYC).", "PBEsol relaxation, in VASP, 4 runs (192 atoms): 751 to 1,358 s each on 32 vCPUs (AMD EPYC, Intel Xeon).", "r²SCAN single point with optical matrix elements, in VASP, 6 runs (192 atoms): 1,811 to 2,743 s each on 32 vCPUs (AMD EPYC).", "PBEsol single point with optical matrix elements, in VASP, 6 runs (192 atoms): 1,215 to 1,956 s each on 32 vCPUs (AMD EPYC, Intel Xeon).", "LDA single point with optical matrix elements, in VASP, 6 runs (192 atoms): 865 to 3,671 s each on 32 vCPUs (AMD EPYC, Intel Xeon)."]}